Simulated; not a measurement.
{"formula": "Sr2MnAlTe5", "space_group": "Cmc2_1", "property": "magnetic ground state among collinear orders", "method": {"name": "r²SCAN+rVV10", "program": "dft", "known_error": "On metals of V to Ni other than oxides and halides in our tests, it told rightly whether a magnet has a net moment or is an antiferromagnet in 82 of 96, made strong magnets' net moments 14% too large on average, and gave moments to 13 of 22 that have no magnetic order. Its competing phases and elements may have used any of our builds. Put on one zero, their energies agreed within 0.13 meV per atom in nine of ten, but about one magnetic run in fifty ended in another state."}, "notes": ["The moments are spins alone, and a site's is that within a sphere whose radius is about 0.4 of its atom's shortest bond.", "A label such as Te2 counts that element's sites, in the structure's order.", "The values with spin–orbit coupling rest on a further run, with no atom moved and the spins started along c. All the others leave it out.", "The polarisation is averaged over about 0.1 eV.", "Moments that are too large can reverse the polarisation's sign, as they do in iron.", "In our tests, without rVV10, r²SCAN made most magnetic metals' net moments too large, a few by over half. A weak moment can be several times too large, and even a large one may not be real."], "caution": "Some of these results are doubtful; see the notes after them.", "structure": {"cell": {"a": 4.263, "b": 20.114, "c": 13.399}, "sites": [["Sr", "4a", 0, 0.1081, 0], ["Sr", "4a", 0, 0.1199, 0.3616], ["Mn", "4a", 0, 0.2274, 0.6272], ["Al", "4a", 0, 0.4278, 0.2135], ["Te", "4a", 0, 0.0503, 0.6025], ["Te", "4a", 0, 0.2754, 0.9898], ["Te", "4a", 0, 0.2999, 0.2595], ["Te", "4a", 0, 0.3609, 0.675], ["Te", "4a", 0, 0.4898, 0.3808]], "relaxed_in": "r²SCAN+rVV10", "starting_structure": "a calculated one from the Alexandria database"}, "values": {"magnetic_order": "ferromagnetic", "kind_of_order_is_decided_in_this_method": false, "net_moment_μB_per_formula_unit": 4.0, "magnetisation_T": 0.16, "site_moments_μB": {"Mn": 4.18, "Te2": -0.15, "Te3": -0.14}, "spin_polarisation_at_fermi_level_percent": 94, "with_spin_orbit": {"sizes_of_spin_moments_μB": {"Mn": 4.19}, "net_spin_moment_μB_per_formula_unit": 4.06}, "without_it_on_the_same_k_points": {"sizes_of_spin_moments_μB": {"Mn": 4.18}, "net_spin_moment_μB_per_formula_unit": 4.01}, "list_of_orders": [{"order": "parallel spins", "energy_meV_per_magnetic_atom": 0}, {"order": "spins opposed in none of the Mn–Mn pairs at 4.26 Å, none at 7.09 Å and all at 10.28 Å", "energy_meV_per_magnetic_atom": 4.9}, {"order": "spins opposed in none of the Mn–Mn pairs at 4.26 Å, half at 7.09 Å and none at 10.28 Å", "energy_meV_per_magnetic_atom": 12.7}, {"order": "spins opposed in none of the Mn–Mn pairs at 4.26 Å, half at 7.09 Å and all at 10.28 Å", "energy_meV_per_magnetic_atom": 13.3}, {"order": "spins opposed in all of the Mn–Mn pairs at 4.26 Å, half at 7.09 Å and half at 10.28 Å", "energy_meV_per_magnetic_atom": 27}]}, "ground_state": {"method": "r²SCAN+rVV10", "program": "dft", "energy_above_hull_meV_per_atom": 73}, "notes_on_the_results": {"notes": ["By their coarse meshes of k-points, the list's energies can be several meV off.", "The magnetic order is undecided, since the lowest states are too close to rank with confidence. One of them has opposed spins and no net moment, and the values are for another.", "This is the lowest state found from seven collinear starts. The list's distances and energies, per Mn, are from rougher runs with fewer k-points, on the structure relaxed from parallel spins. With the two compared states relaxed and with the full k-points, the best other state lies 0.6 meV per Mn higher. The list leaves out further states, from +18.1 up.", "The minority spin has a gap of 1.41 eV, with the Fermi level within 0.05 eV of its lower edge."]}}